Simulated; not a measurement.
{"step": "Co(CO)(NO)* → Co(NO)* + CO*", "covered_by": "Si*, 18 in the cell, or 15.4 a nm²", "face": "CoSi(100)", "about": "Part of a network of reactions for the thermal atomic layer deposition of CoSi on itself. The slab was cut from the crystal at rev-vdW-DF2's lattice (a = 4.419 Å), and is 7.5 Å thick, with its lowest 50% of atoms held and Co and Si outermost. In rev-vdW-DF2 it had the lowest surface energy, by only 1 to 3%, of 29 endings of 6 low-index faces that aren't polar, each in its smallest cell, at chemical potentials midway between those of the film's equilibria with its two neighbouring solids. In rev-vdW-DF2's tests of this slab with Cl, CO and an adatom, a finer k-mesh than the energies' moved an energy of adsorption by up to 0.008 eV (0.5%), a wider cell (where the site was the same) by 0.005 eV (0.3%), and more held layers by 0.01 eV (0.7%), where the percentages are of those energies' mean size. The clean slab has no moment in rev-vdW-DF2, but r²SCAN+rVV10 has a magnetic state that is 20 meV an atom lower, which isn't used.", "method": "Plane-wave PAW DFT in our DFT code. rev-vdW-DF2 made the structures and vibrations, from starts that learned potentials proposed, and r²SCAN+rVV10, optB88-vdW and RPBE are single points on those structures. optB88-vdW is close kin to rev-vdW-DF2, so their agreement shows little. RPBE has no dispersion, so it binds large fragments too weakly, to the slab and to each other. A star marks what is adsorbed. Energies are electronic, with no zero-point energy unless they say so. PET-MAD ran with D3 dispersion. The slab is Co48Si48, with its lowest 48 atoms held, in a cell of 1.17 nm² by 27.5 Å, with a dipole correction. Its k-mesh is 2×2 shifted for structures and 3×3 for energies, which are extrapolated from a Gaussian smearing of 0.2 eV. Each energy had a search for lower electronic states. rev-vdW-DF2's also tested for a magnet, and the other methods have spin only where it found one. In a bond or a structure the slab's atoms are marked (s) and the layer's (l), and z is from the slab's highest atom under the layer alone. Atoms count as bonded within 1.22 times the sum of their covalent radii plus 0.1 Å, and hollows of different stacking aren't told apart. Wavenumbers are with the slab held still, so by the reduced mass the stretch of a bond to one of its atoms is too low, by up to about half where that atom is much the lighter. The layer is held still too, so the stretch of a heavy atom's bond to one of its light atoms can be several times too low. The layer serves as the surface. Its atoms stay near their places in the lowest arrangement found in which all touch the slab, and none of the slab's moves by over about 1.8 Å. Each energy is taken against that layer alone. Whatever the equation names is added to the whole layer. Whether such a layer would form, or last at a process's temperature, isn't tested here. Each reactant and product is at its lowest found, in a cell of its own with the whole layer.", "the_layer_alone_in_rev-vdW-DF2": {"copies_by_their_bonds": {"Si to 1 Co and 1 Si": 10, "Si to 1 Co and 2 Si": 2, "Si to 2 Co and 2 Si": 2, "Si to 2 Co and 3 Si": 2, "Si to 2 Co and 1 Si": 1, "Si to 1 Co": 1}, "contacts_of_bonding_length_between_copies": {"Si–Si": 27}}, "search": "The learned potential PET-MAD began 18 scans and 40 guesses with the bonds half made, and refined the lowest. DFT tried 4 of its lowest paths, and a lower one may exist. Moves between sites are taken to be faster than the step.", "known_errors": ["Against 15 barriers of small molecules on Ru, Rh, Ir and NiAl, derived from measurements (three are those of functionals that match molecular beams, one of them RPBE), the mean absolute error was 0.41 eV (46% of the mean size) in rev-vdW-DF2, 0.50 (55%) in r²SCAN+rVV10, 0.35 (39%) in optB88-vdW and 0.16 (18%) in RPBE. On average rev-vdW-DF2 put the 7 from the gas 0.56 eV (77%) too low, the 5 splittings on the surface 0.29 eV (31%) too low and the 3 recombinations 0.28 eV (22%) too high. In rev-vdW-DF2, 29 differences between them of over 0.2 eV (0.87 on average) were 58% off, and 86% had the right sign. So rev-vdW-DF2 missed our pass mark (0.2 eV and 25%, with differences under 50% off and 85% right in sign). RPBE met it. Trends between faces are barely tested. No measured case had a halogen, a precursor or a large ligand, or was on Mo or a silicide.", "In all 26 whole reactions that were checked against tabulated enthalpies (of metal halides, carbonyls and RuO₄), all four methods put the way from the gaseous precursor to the film too far uphill, by a mean 1.6 to 1.9 eV a molecule (47% to 57% of the mean size). Their spread doesn't show this error, and how it's shared among the steps is unknown.", "That check is of clean faces. Among spectators only two values were checked, water's binding among O on Ru and CO's barrier to burning among O on Rh (with 0.44 of a layer, against the measured 0.5), and the mean absolute error was 0.18 eV (20% of the mean size) in rev-vdW-DF2, 0.33 (37%) in r²SCAN+rVV10, 0.18 (21%) in optB88-vdW and 0.27 (30%) in RPBE. These are too few for a pass.", "A lower arrangement may exist. A fragment that is no step's reactant has seldom had such a start.", "Of 161 random states and tops on covered faces, a search twice as long from another seed found one lower by over 0.1 eV for 29 (18%), by 1.12 eV at most, and only a higher one for 25. It found one for 1 of the 2 that had none.", "In 14 random cases with no spin in the narrower cells, VASP's r²SCAN+rVV10 gave the saddles' heights over their two ends within 0.008 eV of this program's on average (1.0% of their mean size), and 0.04 eV at worst."], "outcome": "The top is a saddle that was converged on DFT's forces, with a negative curvature along its mode. DFT relaxations from its two sides gave the structures before and after it. Those could stop at 0.05 eV/Å, so either may be a shelf and no true minimum.", "top_above_the_reactants_eV": {"covered": {"r²SCAN+rVV10": 1.43, "optB88-vdW": 1.3, "RPBE": 0.74}, "clean": {"rev-vdW-DF2": 0.39, "r²SCAN+rVV10": 0.45, "optB88-vdW": 0.4, "RPBE": 0.3}}, "top_above_the_products_eV": {"covered": {"r²SCAN+rVV10": 1.33, "optB88-vdW": 1.15, "RPBE": 0.75}, "clean": {"rev-vdW-DF2": 0.29, "r²SCAN+rVV10": 0.38, "optB88-vdW": 0.28, "RPBE": 0.2}}, "reaction_energy_eV": {"covered": {"rev-vdW-DF2": 0.07, "r²SCAN+rVV10": 0.1, "optB88-vdW": 0.15, "RPBE": -0.01, "range": "0.16 eV, of values near zero (0.08 eV without RPBE)", "signs": "too near zero to tell"}, "clean": {"rev-vdW-DF2": 0.1, "r²SCAN+rVV10": 0.08, "optB88-vdW": 0.12, "RPBE": 0.1}}, "rise_of_the_top_from_the_clean_face_eV": {"r²SCAN+rVV10": 1.03, "optB88-vdW": 0.96, "RPBE": 0.88, "signs": "agree"}, "rates": {"about": "By transition-state theory, at kT/h over the highest in free energy of the top and the two sides, with no tunnelling, diffusion or count of equivalent paths. Where two fragments meet, a constant is per site, and is to be multiplied by both coverages. The adsorbate's atoms vibrate harmonically on a rigid slab, with imaginary modes and those under 50 cm⁻¹ raised to that, which understates the entropy of what is loosely bound. They leave out the layer's own vibrations and the entropy of its arrangements.", "°C": [200, 300, 400], "forward": {"rev-vdW-DF2_zero_point_change_to_the_top_eV": -0.05, "rev-vdW-DF2_prefactor_over_the_top_at_300_°C_per_s": "1.2e+15", "log10_rate_constant_per_s": {"rev-vdW-DF2": [2.0, 4.4, 6.0], "r²SCAN+rVV10": [0.2, 2.9, 4.8], "optB88-vdW": [1.7, 4.1, 5.8], "RPBE": [7.6, 9.0, 10.0], "range_without_RPBE": [1.8, 1.5]}}, "backward": {"rev-vdW-DF2_zero_point_change_to_the_top_eV": -0.04, "rev-vdW-DF2_prefactor_over_the_top_at_300_°C_per_s": "3.0e+15", "log10_rate_constant_per_s": {"rev-vdW-DF2": [3.0, 5.3, 6.9], "r²SCAN+rVV10": [1.5, 4.1, 5.9], "optB88-vdW": [3.5, 5.7, 7.2], "RPBE": [7.8, 9.2, 10.3], "range": [6.3, 5.1, 4.4], "range_without_RPBE": [2.0, 1.6, 1.3]}}}, "in_rev-vdW-DF2": {"apart": {"Co(CO)(NO)*": "Co to 3 Si; N to 1 Si; O to 1 Si", "Co(NO)*": "Co to 5 Si; N to 1 Si; O to 1 Si", "CO*": "C to 2 Si"}, "along_the_path": {"before": {"eV_against_the_top_on_the_structures_mesh": -0.93, "parting_Co1–C2_Å": 1.77, "bonded": "Co to 4 Si"}, "top": {"eV_against_the_top_on_the_structures_mesh": 0.0, "parting_Co1–C2_Å": 2.52, "bonded": "Co to 4 Si"}, "after": {"eV_against_the_top_on_the_structures_mesh": -0.2, "parting_Co1–C2_Å": 3.72, "bonded": "Co to 4 Si"}}, "at_the_top": {"bonds_to_the_slab_Å": {"Co1–Si(l)": [2.28, 2.28, 2.29, 2.32]}, "own_bonds_Å": {"C2–O3": 1.14, "Co1–N4": 1.67, "N4–O5": 1.17}, "bader_charge_e": -0.51, "bader_charges_e": {"Co1": -0.05, "C2": 1.03, "O3": -1.14, "N4": 0.05, "O5": -0.41}, "work_function_eV": {"the_layer_alone": 4.58, "with_it": 4.82}, "wavenumbers_cm-1": "167i 26 29 42 60 113 133 176 214 216 377 426 588 1725 2018", "structure_Å": "Co1 0.00 0.00 3.14; C2 -1.68 -0.59 4.93; O3 -2.40 0.12 5.45; N4 1.05 0.56 4.32; O5 1.95 1.14 4.80; Si(l) -0.48 1.85 1.90; Si(l) 0.22 -2.06 2.18; Si(l) -1.81 -0.27 1.76; Si(l) 1.45 0.00 1.33"}}, "doubts": ["Some of these results are doubtful; see the notes after them."], "notes_on_the_results": {"doubts": ["Co(CO)(NO)* moves an atom of the slab or the layer by 0.99 Å, so it doesn't simply lie on the face as that was cut.", "Co(NO)* moves an atom of the slab or the layer by 0.82 Å, so it doesn't simply lie on the face as that was cut."]}, "run_times": ["a search for a fragment's layers with the learned potential PET-MAD (120 atoms): 4,148 s on 16 vCPUs (AMD EPYC).", "anneals by molecular dynamics, and relaxations with a learned potential, and not DFT (114 atoms): 152 s on one shared H100.", "relaxations with a learned potential, and not DFT (114 atoms): 2 s on one shared H100.", "rev-vdW-DF2 relaxation of a slab in our DFT code, 5 runs (114 atoms): 94 to 194 s each on 16 vCPUs (AMD EPYC, Intel Xeon).", "rev-vdW-DF2 single point on a slab in our DFT code, with a search for lower electronic states, 4 runs (114 to 119 atoms): 37 to 1,071 s each on 16 vCPUs (AMD EPYC, Intel Xeon).", "a search for a fragment's poses with the learned potential PET-MAD (119 atoms): 1,291 s on 16 vCPUs (AMD EPYC).", "a search for a step's saddles with the learned potential PET-MAD (119 atoms): 1,606 s on 16 vCPUs (AMD EPYC).", "rev-vdW-DF2 search for a saddle and its ends in our DFT code, with the learned potential PET-MAD choosing the steps (119 atoms): 3,730 s on 16 vCPUs (AMD EPYC).", "r²SCAN+rVV10 single point on a slab in our DFT code, with a search for lower electronic states, 2 runs (114 to 119 atoms): 220 to 432 s each on 16 vCPUs (AMD EPYC, Intel Xeon).", "optB88-vdW single point on a slab in our DFT code, with a search for lower electronic states, 2 runs (114 to 119 atoms): 76 to 168 s each on 16 vCPUs (AMD EPYC, Intel Xeon).", "RPBE single point on a slab in our DFT code, with a search for lower electronic states, 2 runs (114 to 119 atoms): 49 to 173 s each on 16 vCPUs (AMD EPYC, Intel Xeon).", "rev-vdW-DF2 force constants of an adsorbate by finite differences in our DFT code (119 atoms): 1,064 s on 16 vCPUs (Intel Xeon)."]}